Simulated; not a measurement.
{"formula": "AuSnF6", "space_group": "P-1", "property": "magnetic ground state among collinear orders", "method": {"name": "r²SCAN+rVV10", "program": "dft", "known_error": "On insulators without a U in our tests, it told rightly whether a magnet has a net moment or is an antiferromagnet in 124 of 135, missed measured ordered moments by 0.4 μB on average, and gave an order to 9 of 22 that really have none. Its competing phases and elements may have used one too. Put on one zero, their energies agreed within 0.13 meV per atom in nine of ten, but about one magnetic run in fifty ended in another state."}, "notes": ["The moments are spins alone, and a site's is that within a sphere whose radius is about 0.4 of its atom's shortest bond.", "A label such as F1 counts that element's sites, in the structure's order.", "The values with spin–orbit coupling rest on a further run, with no atom moved and the spins started along c. All the others leave it out.", "Without a U, the gap in r²SCAN+rVV10 of a compound with moments on an open d shell can be several times too narrow.", "With spin–orbit coupling a gap in r²SCAN+rVV10 is usually too narrow, so it needn't be nearer the real one than the gap without."], "caution": "Some of these results are doubtful; see the notes after them.", "values": {"magnetic_order": "antiferromagnetic", "kind_of_order_is_decided_in_this_method": true, "net_moment_μB_per_formula_unit": 0.0, "site_moments_μB": {"Au": [0.62, -0.62], "F1": [0.07, -0.07], "F2": [0.07, -0.07]}, "with_spin_orbit": {"sizes_of_spin_moments_μB": {"Au": 0.58}}, "without_it_on_the_same_k_points": {"sizes_of_spin_moments_μB": {"Au": 0.62}}, "list_of_orders": [{"order": "the ground state's order (spins opposed in none of the Au–Au pairs at 4.97 Å, all at 5.06 Å and all at 5.59 Å)", "energy_meV_per_magnetic_atom": -3.2}, {"order": "spins opposed in all of the Au–Au pairs at 4.97 Å, none at 5.06 Å and all at 5.59 Å", "energy_meV_per_magnetic_atom": -2.9}, {"order": "spins opposed in all of the Au–Au pairs at 4.97 Å, all at 5.06 Å and all at 5.59 Å", "energy_meV_per_magnetic_atom": -2.6}, {"order": "spins opposed in none of the Au–Au pairs at 4.97 Å, none at 5.06 Å and all at 5.59 Å", "energy_meV_per_magnetic_atom": -2.2}, {"order": "parallel spins", "energy_meV_per_magnetic_atom": 0}]}, "structure": {"cell": {"a": 5.107, "b": 4.966, "c": 5.602, "alpha": 69.22, "beta": 86.57, "gamma": 60.28}, "sites": [["Au", "1a", 0, 0, 0], ["Sn", "1f", 0.5, 0, 0.5], ["F", "2i", 0.1342, 0.129, 0.2741], ["F", "2i", 0.2233, 0.2114, 0.7306], ["F", "2i", 0.4745, 0.4145, 0.285]], "relaxed_in": "r²SCAN+rVV10", "starting_structure": "a calculated one from the Alexandria database"}, "ground_state": {"method": "r²SCAN+rVV10", "program": "dft", "energy_above_hull_meV_per_atom": 29}, "notes_on_the_results": {"notes": ["By their coarse meshes of k-points, the list's energies can be several meV off.", "Spins are parallel out to 4.97 Å, and opposed in all of the Au–Au pairs at 5.06 Å and in all at 5.11 Å. The spins form alternating (1 0 −1) layers, 3.6 Å apart.", "This is the lowest state found from 13 collinear starts. The list's distances and energies, per Au, are from rougher runs with fewer k-points, on the structure relaxed from parallel spins. With the two compared states relaxed and with the full k-points, this state lies 3.3 meV per Au below parallel spins. The list leaves out further states, from −0.6 up."]}}